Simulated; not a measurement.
{"compound": "Ga(iPr-guan)2Cl", "formula": "C18H40ClGaN6", "g_per_mol": 445.7, "ligands_with_charges_guessed_from_their_bond_lengths": {"iPr-guan": "CC(C)N=C(N(C)C)[N-]C(C)C, bound by 2 N in the start", "Cl": "[Cl-], bound by 1 Cl in the start"}, "crystal": "This packing is hypothetical. The start is the measured structure of Al(iPr-guan)2Cl (at 207 K, Kenney et al., 2005, doi:10.1021/ic048433g; COD 4300830), with its Al replaced by Ga. A real crystal of the compound, if there is one, may pack or join in another way, which would probably make it less volatile. As it's used here, it's in P2_1/c and is made of molecules, with 4 C18H40ClGaN6 in a primitive cell.", "method": "Plane-wave PAW DFT in VASP 6.6.1, at 520 eV, without spin–orbit coupling. rev-vdW-DF2 relaxed the crystal, with its cell and in its starting symmetry unless a mode at Γ proved clearly unstable, and the free molecule. r²SCAN-D4, r²SCAN+rVV10 and, in all but the dearest crystals, PBE0-D4 are single points on those structures. The compound is taken to stay this crystal and to evaporate whole: melting, other crystal forms, the loss of a ligand and decomposition weren't calculated, so a value doesn't show that it can be sublimed. Each molecule is in a cube that keeps it over 9 Å from its images, with a dipole correction. The crystal's k-mesh is 2×2×1 for its energies, in a primitive cell of 9.6×13.4×18.3 Å, and repeats over at least 10.5 Å for its relaxation. PBE0's exact exchange is cut off at 7 Å in both phases. No larger or smaller molecule was tried in the vapour. Its vibrations weren't calculated, so it has no vapour pressure, and the crystal's stability is untested.", "known_errors": ["In a check against measurements, rev-vdW-DF2 met our marks for enthalpies and temperatures, but missed our mark for changes between like compounds. They're mostly halides, carbonyls, cyclopentadienyls and β-diketonates, with no amide or alkoxide. Some vibrations, single points and gases' shapes were redone after its first scores.", "On 69 measured crystals the enthalpy's mean error was 13% in rev-vdW-DF2, 13% in r²SCAN-D4, 19% in r²SCAN+rVV10 and 11% in PBE0-D4, with biases of +8%, +3%, +17% and +3%. Part of that is the measurements', as two of one compound differ by 13% on average, in the 39 that have several. In rev-vdW-DF2 the change between 92 like pairs was off by 14 kJ/mol (81% of its mean size), with the right sign in 40 of the 53 changes of 10 kJ/mol or more.", "On 29, the kelvins at which a measured pressure is reached were off by 8%, 12%, 8% and 12%, in that order of methods, and the pressures by a mean 1.0, 1.6, 1.0 and 1.7 powers of ten. For the 16 metal-organics, hypothetical packings included, log10 of the calculated pressure over the measured one averaged +1.2, +1.9, +0.1 and +2.4, and 9 M(acac)3's entropies of sublimation were 12 to 20% too high, which r²SCAN+rVV10's high enthalpies offset.", "Hypothetical packings were off by 24% in 25 enthalpies and 15% in 6 temperatures, in rev-vdW-DF2. The worst temperature, ZrBr4's, was off by -44%.", "A second DFT program, our DFT code, repeated 44 early crystals' static energies on the same structures. It differed by a mean 1.5% in r²SCAN+rVV10, but was always lower in rev-vdW-DF2: by 4 to 7% for compounds with carbon, and by up to 18% for halides.", "In small crystals, 680 eV (six tested) or finer grids (five) moved the static energies by 0.6% at most. Another 3 Å on the least vacuum and the mesh's least repeat (eleven) moved them by up to 0.3%, or 2% in SbI3. A larger cell for the vibrations moved six crystals' entropies by up to 1.6%, and their lowest optical modes by up to 7%, but in 39 whose first cell had forces of over 0.04 eV/Å it moved the entropy by up to 6%, and in 17 of those a low mode by 10 to 58%. ", "For a random 30 early molecules of over 35 atoms, a longer search of the gas's shapes, from another seed, gained at most 0.6 kJ/mol (0.3% of the static energy). "], "spin": {"net_unpaired_electrons": "0", "about": "No other spin of the crystal's own molecule was calculated."}, "sublimation": [{"change": "Ga(iPr-guan)2Cl, crystal → Ga(iPr-guan)2Cl, gas", "static_energy_kJ_per_mol": {"rev-vdW-DF2": 142.7, "r²SCAN-D4": 129.5, "r²SCAN+rVV10": 149.9, "PBE0-D4": 120.3, "range": "29.6 kJ/mol, 22% of their mean size"}, "enthalpy_at_298_K_kJ_per_mol_guessed_as_2RT_less": {"rev-vdW-DF2": 137.7, "r²SCAN-D4": 124.6, "r²SCAN+rVV10": 144.9, "PBE0-D4": 115.4, "range": "29.5 kJ/mol, 23% of their mean size"}}], "parts_of_the_first_static_energy_kJ_per_mol": {"parting_the_rigid_molecules_in_rev-vdW-DF2": 153.5, "their_relaxing_in_the_gas_in_rev-vdW-DF2": -10.8, "the_D4_term_of_r²SCAN-D4": 85.1, "the_D4_term_of_PBE0-D4": 132.7}, "in_rev-vdW-DF2": {"mean_bonds_Å": {"relaxed_crystal": {"Ga–Cl": 2.269, "Ga–N": 2.042}, "gas": {"Ga–Cl": 2.229, "Ga–N": 2.057}}, "crystal": {"density_g_per_cm3": 1.282, "short_contacts_between_molecules_Å": {"Cl···H": 2.55, "H···H": 2.17, "C···H": 2.81, "Ga···C": 4.3}, "space_group": "P2_1/c", "hall_symbol": "-P 2ybc", "cell_Å_and_degrees": [13.38, 9.574, 18.291, 90.0, 99.842, 90.0], "fractional_sites": "Ga 0.2501 0.9577 0.2948; Cl 0.2792 0.7754 0.2219; N 0.3458 0.3084 0.2336; N 0.1188 0.8645 0.4590; N 0.2316 0.1131 0.2150; N 0.3529 0.1118 0.3160; N 0.1228 0.9629 0.3387; N 0.2611 0.8492 0.3947; C 0.2789 0.4046 0.1873; C 0.4529 0.3467 0.2464; C 0.1774 0.8471 0.5331; C 0.0133 0.8200 0.4495; C 0.3094 0.0687 0.1024; C 0.1252 0.0129 0.1051; C 0.5157 0.1137 0.4030; C 0.3534 0.1709 0.4481; C 0.0843 0.2094 0.3688; C 0.9808 0.0827 0.2615; C 0.2325 0.5913 0.3953; C 0.4077 0.6927 0.4049; C 0.2138 0.1107 0.1332; C 0.4103 0.1793 0.3823; C 0.0425 0.0673 0.3393; C 0.3021 0.7139 0.4243; C 0.3118 0.1819 0.2539; C 0.1661 0.8899 0.3992; H 0.1997 0.3834 0.1924; H 0.2872 0.3981 0.1280; H 0.2975 0.5120 0.2065; H 0.5000 0.2587 0.2698; H 0.4688 0.4377 0.2838; H 0.4757 0.3747 0.1931; H 0.2498 0.9030 0.5372; H 0.1926 0.7368 0.5485; H 0.1347 0.8925 0.5739; H 0.0088 0.7181 0.4772; H 0.9829 0.8069 0.3902; H 0.9652 0.8944 0.4741; H 0.3725 0.1414 0.1212; H 0.2943 0.0703 0.0413; H 0.3337 0.9627 0.1212; H 0.0548 0.0482 0.1227; H 0.1418 0.9067 0.1267; H 0.1122 0.0091 0.0439; H 0.5595 0.1215 0.3573; H 0.5086 0.0023 0.4166; H 0.5592 0.1657 0.4520; H 0.2803 0.2254 0.4355; H 0.3984 0.2206 0.4973; H 0.3393 0.0611 0.4612; H 0.1236 0.2012 0.4267; H 0.0221 0.2856 0.3668; H 0.1382 0.2498 0.3345; H 0.9526 0.9805 0.2390; H 0.9157 0.1528 0.2622; H 0.0290 0.1275 0.2243; H 0.2662 0.4915 0.4175; H 0.2222 0.5872 0.3343; H 0.1571 0.6008 0.4115; H 0.4565 0.7835 0.4224; H 0.4031 0.6793 0.3447; H 0.4438 0.5992 0.4333; H 0.1913 0.2160 0.1113; H 0.4191 0.2912 0.3700; H 0.9909 0.0303 0.3762; H 0.3110 0.7144 0.4856"}, "gas": {"Ga(iPr-guan)2Cl": {"search": "The learned potential OrbMol-v2 relaxed 40 shaken starts, with any groups turned, and no other isomer tried. DFT relaxed the shape that it has in the crystal's start, and the potential's lowest. The first ended lower, by 0.9 kJ/mol.", "ligand_atoms_at_bonding_distance": "Ga has 1 Cl and 4 N", "dipole_D": 5.08, "structure_Å": "Ga -0.287 0.357 -0.048; Cl -1.675 2.084 -0.283; N -1.520 -2.755 -1.957; N 2.744 1.231 2.164; N -0.544 -0.548 -1.937; N -1.065 -1.488 0.024; N 1.679 0.724 0.079; N 0.397 0.731 1.912; C -0.965 -3.194 -3.221; C -2.757 -3.404 -1.558; C 2.878 0.813 3.545; C 3.701 2.230 1.717; C -2.564 0.074 -3.265; C -0.337 1.209 -3.622; C -2.181 -2.564 1.943; C 0.323 -2.694 1.678; C 2.749 -1.129 -1.159; C 3.220 1.271 -1.767; C 0.075 3.024 2.844; C -1.567 1.160 3.301; C -1.038 -0.096 -3.247; C -1.022 -2.629 0.945; C 2.892 0.302 -0.629; C -0.101 1.513 3.055; C -1.058 -1.621 -1.319; C 1.629 0.910 1.416; H 0.038 -2.770 -3.353; H -1.595 -2.913 -4.088; H -0.878 -4.294 -3.210; H -3.195 -2.878 -0.703; H -2.599 -4.464 -1.287; H -3.483 -3.371 -2.392; H 2.226 -0.049 3.736; H 2.634 1.620 4.263; H 3.923 0.505 3.725; H 3.722 3.074 2.432; H 3.403 2.620 0.738; H 4.724 1.819 1.646; H -3.077 -0.873 -3.035; H -2.901 0.408 -4.259; H -2.869 0.822 -2.518; H 0.748 1.055 -3.713; H -0.521 1.982 -2.862; H -0.710 1.575 -4.591; H -3.155 -2.528 1.432; H -2.097 -1.657 2.558; H -2.171 -3.439 2.612; H 1.149 -2.825 0.964; H 0.338 -3.542 2.380; H 0.493 -1.762 2.239; H 2.597 -1.837 -0.330; H 3.658 -1.430 -1.705; H 1.885 -1.197 -1.837; H 3.336 2.303 -1.402; H 4.150 0.976 -2.277; H 2.406 1.273 -2.506; H -0.303 3.579 3.717; H -0.481 3.348 1.952; H 1.134 3.290 2.707; H -1.673 0.096 3.556; H -2.173 1.371 2.407; H -1.964 1.753 4.139; H -0.769 -0.837 -4.023; H -1.118 -3.554 0.348; H 3.729 0.306 0.093; H 0.453 1.230 3.970"}}}, "run_times": ["r²SCAN single point on a molecule, to choose its spin, in VASP (66 atoms): 96 s on 16 vCPUs (Intel Xeon).", "rev-vdW-DF2 relaxation of a crystal and its cell in VASP (264 atoms): 2,293 s on 32 vCPUs (AMD EPYC).", "single points on a crystal, up to r²SCAN+rVV10, in VASP (264 atoms): 974 s on 32 vCPUs (AMD EPYC).", "single points on a crystal, up to PBE0, in VASP (264 atoms): 6,037 s on 32 vCPUs (Intel Xeon).", "rev-vdW-DF2 single point on a molecule in its crystal's shape, in VASP (66 atoms): 216 s on 16 vCPUs (AMD EPYC).", "a search of a molecule's shapes, with the learned potential OrbMol-v2 (66 atoms): 167 s on 8 vCPUs (Intel Xeon).", "rev-vdW-DF2 relaxation of a molecule in VASP, 2 runs (66 atoms): 811 to 2,131 s each on 16 vCPUs (AMD EPYC).", "single points on a molecule, up to r²SCAN+rVV10, in VASP (66 atoms): 1,031 s on 16 vCPUs (AMD EPYC).", "single points on a molecule, up to PBE0, in VASP (66 atoms): 543 s on 16 vCPUs (AMD EPYC)."]}